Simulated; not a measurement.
{"formula": "AgCd2GaS4", "space_group": "Pmn2_1", "property": "relaxed structure and ground state", "method": {"name": "PBE0", "program": "dft", "in_general": "The crystal is relaxed with density functional theory in a plane-wave PAW code, using PBE0, a hybrid functional with a quarter of exact exchange, with spin. DFT starts from a learned potential's guess (PET-MAD or PET-OMat) where that lies near the starting structure, and from the starting structure too where the guess goes far. A few collinear magnetic orders are tried wherever a moment survives, and the relaxation keeps the starting symmetry unless such an order lowers it. All this is at 0 K, for perfectly ordered crystals, without zero-point energy, spin–orbit coupling, a Hubbard U or long-range dispersion forces. Here r²SCAN relaxes each crystal first and searches its magnetic orders. PBE0 then relaxes it again on a coarser k-mesh, and its energy is corrected to the usual mesh by the change that r²SCAN shows between the two. In HSE06, where we tested it, that leaves an error of about 2 meV per atom in an insulator, and up to 20 in a metal. Where both functionals give a crystal no moments and a gap of over 0.15 eV, and r²SCAN shows that the coarser mesh displaces its structure, that is corrected in the same way.", "caveats": ["PBE0 is meant for wide gaps. In our tests, those that it put under 5 eV were 0.5 eV too wide on average, though ZnO's and AgCl's were a little too narrow."]}, "values": {"volume_Å3_per_atom": 23.61, "density_g_per_cm3": 4.66, "formation_energy_eV_per_atom": -0.722, "band_gap_eV": 2.88, "least_direct_gap_eV": 2.88, "magnetic_order": "none"}, "structure": {"cell": {"a": 8.204, "b": 6.94, "c": 6.636}, "sites": [["Ag", "2a", 0, 0.1584, 0], ["Cd", "4b", 0.2473, 0.3247, 0.497], ["Ga", "2a", 0, 0.8227, 0.5003], ["S", "2a", 0, 0.1344, 0.6124], ["S", "2a", 0, 0.8179, 0.156], ["S", "4b", 0.2315, 0.6748, 0.6137]], "relaxed_in": "PBE0", "starting_structure": "a measured one from the Crystallography Open Database", "before_relaxation": {"space_group": "Pmn2_1", "cell": {"a": 8.139, "b": 6.939, "c": 6.601}, "sites": [["Ag", "2a", 0, 0.161, 0], ["Cd", "4b", 0.2477, 0.3264, 0.4972], ["Ga", "2a", 0, 0.8257, 0.5002], ["S", "2a", 0, 0.1394, 0.6132], ["S", "2a", 0, 0.8222, 0.1461], ["S", "4b", 0.2357, 0.6725, 0.6132]]}}, "measured": ["Measured at an unlisted temperature: a = 8.139 Å, b = 6.939 Å and c = 6.601 Å (Pervukhina et al., Acta Crystallographica E, 2005; COD 2205826). The relaxed volume is 1.4% larger. In the measured cell, the relaxed fractional coordinates put every atom within 0.07 Å of its measured place."], "notes_on_the_results": {"notes": ["Relaxed AgCd₂GaS₄: space group Pmn2_1, 16 atoms in the primitive cell, 23.61 Å³ per atom, 4.66 g/cm³", "Neighbours: Ag has 4 S (2 at 2.58 and 2 at 2.60 Å) [AgS₄ tetrahedron, angles 107 to 116°]. Cd has 4 S (1 at 2.53, 1 at 2.54 and 2 at 2.55 Å) [CdS₄ tetrahedron]. Ga has 4 S at 2.29 Å [GaS₄ tetrahedron]. S1 has 1 Ga at 2.29 Å, 2 Cd at 2.54 Å and 1 Ag at 2.58 Å. S2 has 1 Ga at 2.29 Å, 2 Cd at 2.53 Å and 1 Ag at 2.58 Å. S3 has 1 Ga at 2.29 Å, 2 Cd at 2.55 Å and 1 Ag at 2.60 Å. The shortest Ag–Cd distance is 3.94 Å.", "Formation energy: −0.722 eV per atom, from fcc Ag (space group Fm-3m), hcp Cd (space group P6_3/mmc), α-Ga (space group Cmce) and orthorhombic S₈ (space group Fddd).", "Magnetism: no moments.", "r²SCAN had relaxed the crystal to 23.47 Å³ per atom.", "Band gap (PBE0): 2.88 eV, direct, at Γ. On this structure r²SCAN's gap is 1.59 eV, and direct. PBE0 is meant for wide gaps. In our tests, those that it put under 5 eV were 0.5 eV too wide on average, though ZnO's and AgCl's were a little too narrow."]}, "run_times": {"this_calculation": ["r²SCAN single point, 4 runs (16 atoms): from 18 s (36 k-points, spin-polarised) to 40 s (96 k-points) on 4 vCPUs, summing to 1.8 min.", "r²SCAN relaxation (16 atoms, 36 k-points, 4 steps): 7 s on 16 vCPUs (AMD EPYC).", "PBE0 relaxation (16 atoms, 3×3×3 k-mesh, 4 steps): 1.9 min on 16 vCPUs (Intel Xeon).", "r²SCAN single point with band energies (16 atoms, 36 k-points, bands at 66 k-points): 11 s on 16 vCPUs (AMD EPYC).", "r²SCAN single point with band energies (16 atoms, 36 k-points, bands at 4 k-points): 18 s on 4 vCPUs (AMD EPYC).", "PBE0 single point (16 atoms, 36 k-points): 24 s on 16 vCPUs (AMD EPYC).", "Together these used 51 vCPU-minutes."]}}